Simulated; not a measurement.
{"formula": "CsPrS2", "space_group": "R-3m", "property": "point defect", "of": {"defect": "N on S's site"}, "method": {"name": "HSE06 supercell at one k-point, with the atoms held where r²SCAN+rVV10 left them after a search in PBEsol, and corrected for its size", "program": "VASP 6.6.1, with our DFT code for the band gap and the permittivities, and pydefect 0.10.1 for the correction"}, "notes": ["Charges from +3 to −1 were calculated, in a supercell of 48 atoms whose images lie 12.0 Å apart. There, at one mean-value k-point, away from Γ, VASP relaxed 18 defect structures with PBEsol, and then, with r²SCAN+rVV10, the best at each charge that the defect held. A relaxation stops, often at its first step in the second functional, once it is predicted to gain under 4 meV more in the first or 8 meV in the second, and that gain is counted. One that runs out of steps may have up to 50 meV left. The size correction (after Kumagai and Oba) uses a static permittivity of 8.7 to 14.5 by axis.", "The remaining notes are on the crystal's structure and ground state.", "Pr is calculated as trivalent, with its 4f electrons held in the core, so their moment and levels are left out. Its PAW file is pslibrary's, regenerated with an added f projector that was set by agreement with VASP.", "The gap in r²SCAN+rVV10 is usually too narrow, but the 4f levels that are left out, above all Pr's and Tb's, can really lie inside a wide gap, and make the real one narrower still."], "caution": "Some of these results are doubtful; see the notes after them.", "structure": {"cell": {"a": 4.242, "c": 24.194}, "sites": [["Cs", "3a", 0, 0, 0], ["Pr", "3b", 0, 0, 0.5], ["S", "6c", 0, 0, 0.23]], "relaxed_in": "r²SCAN+rVV10", "starting_structure": "a calculated one from the Materials Project"}, "values": {"host_band_gap_eV": 3.01, "stable_charges": [2, 1, -1], "transition_levels": [{"charges": "+2/+1", "above_valence_band_eV": 1.07, "below_conduction_band_eV": 1.93}, {"charges": "+1/-1", "above_valence_band_eV": 1.24, "below_conduction_band_eV": 1.76}]}, "ground_state": {"method": "r²SCAN+rVV10", "program": "our DFT code", "energy_above_hull_meV_per_atom": 0, "magnetic_order_without_4f_moments": "none"}, "notes_on_the_results": {"notes": ["VASP then ran HSE06 on five of the defect's structures and on the perfect cell, with the atoms held. Those are the states that were stable in r²SCAN or might become so, and the hybrid hasn't tested any other charge. The valence-band top is the perfect cell's highest level, moved by r²SCAN's step from its k-point to the true top, and the gap of 3.0 eV is HSE06's by our DFT code. The 4f electrons of Pr are held in the core, so any band edge, level or trapping that they would bring is left out.", "As the Fermi level rises through the gap, the defect's charge goes from +2 to +1, then −1. (+2/+1) lies 1.07 eV above the valence-band top and 1.93 eV below the conduction-band bottom. (+1/−1) lies 1.24 eV above the valence-band top and 1.76 eV below the conduction-band bottom. It takes more than one electron at once (negative U), and there the charge 0 lies 0.31 eV higher.", "Counting from the valence-band top, the study from r²SCAN+rVV10's energies, in the same gap, has (+2/+1) at 1.02 eV; (+1/−1) at 1.05 eV.", "At a charge of −1, it has 3 Pr at 2.34 Å, where S had 3 Pr at 2.89 Å and 3 Cs at 3.50 Å (of which 3 Cs are now 3.92 Å away), and lies 0.6 Å off the site. At a charge of +1, it has 1 S at 1.78 Å and 2 Pr at 2.37 Å, where S had 3 Pr at 2.89 Å and 3 Cs at 3.50 Å (of which 3 Cs are now 4.12 to 5.78 Å away and 1 Pr is now 4.82 Å away), and lies 2.6 Å off the site. At a charge of +2, with one unpaired electron and 69% of the atoms' spin on one N, it has 1 S at 1.69 Å and 2 Pr at 2.41 Å, where S had 3 Pr at 2.89 Å and 3 Cs at 3.50 Å (of which 3 Cs are now 4.28 to 5.47 Å away and 1 Pr is now 4.12 Å away), and lies 2.2 Å off the site.", "At a charge of +3, HSE06 leaves a force of 1.6 eV/Å, net of any in the perfect cell, on an atom of a localised state that misses being stable by 0.42 eV, so that state might gain up to some tenths of an eV by relaxing.", "At a charge of +1 and +2 it has moved so far that it is really an interstitial beside a vacancy. Only the nearest neighbours are listed, so longer bonds may be left out.", "HSE06 often makes so wide a gap too narrow, by a few tenths of an eV or, in the widest, by over 2 eV, so levels may lie further from one edge or both than is given, and one just inside the true gap may be missed.", "Another form of this crystal is 3 meV per atom lower, so this one may be unstable to a distortion that this supercell can't hold."], "on_the_method": {"known_error": "Only two deep acceptors' levels were checked, which were 0.06 and 0.13 eV deeper than measured."}}, "run_times": {"this_property": ["Our DFT code, r²SCAN single point, 2 runs (4 atoms): 6 s (81 k-points) and 9 s (392 k-points) on 4 vCPUs (Intel Xeon).", "Our DFT code, r²SCAN single point with band energies, 3 runs (4 atoms): from 6 s (81 k-points, bands at 50 k-points) to 6 s (196 k-points, bands at 4 k-points) on 4 vCPUs (Intel Xeon), summing to 18 s.", "Our DFT code, HSE06 single point with band energies (4 atoms, 81 k-points, bands at 1 k-point): 16 s on 16 vCPUs (Intel Xeon).", "Our DFT code, r²SCAN DFPT Γ-point phonons, permittivity and Born charges with their ground state (4 atoms, 196 k-points, 256-point k-mesh for the field's response in a reduced basis, 672-point k-mesh for the sum of the electric susceptibility): 1.8 min on 16 vCPUs (Intel Xeon).", "pydefect, finite-size charge corrections, 23 runs: 1 to 3 s each on 4 vCPUs, summing to 55 s.", "Its runs, timed or not, include those on the perfect crystal, and the semilocal search for the defect's structures."]}}